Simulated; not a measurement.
{"formula": "Na2TmSbTe4", "space_group": "P2/m", "property": "band gap", "method": {"name": "HSE06, without phonons or spin–orbit coupling, but for the values that name the coupling", "program": "our DFT code", "known_error": "In our tests on six semiconductors with 4f electrons in the core, HSE06's gap was narrower than the measured one, mostly an edge of absorption, by 0.35 eV on average and by up to 0.6."}, "notes": ["Real 4f levels can lie within the gap, and absorb light below it.", "Coordinates of k are in the reciprocal axes of the conventional cell.", "The remaining notes are on the crystal's structure and ground state.", "Tm is calculated as trivalent, with its 4f electrons held in the core, so their moment and levels are left out. Its PAW file is pslibrary's, regenerated with an added f projector that was set by agreement with VASP.", "Tm's empty 4f level may really lie below the conduction band, and narrow the gap.", "The ground state's values with spin–orbit coupling are our DFT code's without it, plus the changes that VASP finds in r²SCAN, since our DFT code can't add it with our PAW files that hold 4f electrons in the core."], "structure": {"cell": {"a": 7.603, "b": 4.362, "c": 7.831, "beta": 108.65}, "sites": [["Na", "1a", 0, 0, 0], ["Na", "1e", 0.5, 0.5, 0], ["Tm", "1f", 0, 0.5, 0.5], ["Sb", "1g", 0.5, 0, 0.5], ["Te", "2m", 0.2422, 0, 0.731], ["Te", "2n", 0.2531, 0.5, 0.2671]], "relaxed_in": "r²SCAN+rVV10", "starting_structure": "a calculated one from the Alexandria database"}, "values": {"band_gap_eV": 1.41, "gap_type": "indirect", "valence_top_at": "zone-boundary point k = (0, 0.5, 0)", "conduction_bottom_at": "zone-boundary point k = (0.5, 0, 0)", "least_direct_gap_eV": 1.68, "least_direct_gap_at": "zone-boundary point k = (0.5, 0, 0)", "band_gap_with_spin_orbit_eV": 1.33, "least_direct_gap_with_spin_orbit_eV": 1.5}, "ground_state": {"method": "r²SCAN+rVV10", "program": "our DFT code", "energy_above_hull_meV_per_atom": 4, "band_gap_eV": 1.21, "band_gap_with_spin_orbit_eV": 1.13, "magnetic_order_without_4f_moments": "none"}, "notes_on_the_results": {"notes": ["The gap with spin–orbit coupling is HSE06's, less the 0.08 eV that the coupling takes from the gap in VASP's r²SCAN on this structure. That is only an estimate. The least direct gap with it is estimated in the same way. The coupling can't be added in our DFT code, since our PAW files with 4f electrons in the core are only scalar-relativistic."]}, "run_times": {"this_property": ["Our DFT code, HSE06 single point with band energies (8 atoms, 54 k-points, bands at 10 k-points): 4.5 min on 16 vCPUs (Intel Xeon)."]}}